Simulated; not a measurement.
{"material": "amorphous Ti₀.₆Ca₀.₄O₁.₁₆N₀.₂₉ on GaN", "family": "amorphous insulators on GaN and silicon carbide", "design": {"channel": "GaN", "host": "Ti", "guest": "Ca", "share": 0.4, "nitrogen": 0.2}, "what": "one periodic stack of amorphous Ti₀.₆Ca₀.₄O₁.₁₆N₀.₂₉ and GaN(0001), with two interfaces", "formula": "Ca19Ga120Ti28H18N136O60", "method": "Quenched from the melt with the learned potential PET-MAD, and partly relaxed in r²SCAN with the channel's inner planes held. The barriers use this stack's line-up, HSE06 edges for the channel, and dielectric-dependent PBE0 edges for the vibrating glass. The channel is two mirrored halves, whose backs are capped with hydrogen and face each other across a gap.", "check_against_measurements": {"summary": "Barriers for holes were compared with 18 photoemission values from three groups, mostly of simple oxides on GaN. A change of insulator within one group's values was 0.63 eV off, against 1.03 eV for predicting no change, but among the metal oxides alone it was hardly better than predicting no change. Barriers for electrons failed the same check (1.6 eV off, no better than no change), and oxynitrides, the interface's own dipole and the other properties are unchecked.", "properties": {"barrier for holes": {"bar": "missed, with an error in a change of 0.63 eV, where 0.5 was allowed and predicting no change gives 1.03", "least_change_taken_as_resolved": "0.65 eV"}}, "failed": {"barrier for electrons": "an error in a change of 1.63 eV, against a bar of 0.50 and 1.60 for predicting no change"}}, "known_limit": "Against 12 measured cases on GaN and SiC, ten of this method's conduction edges were within about 0.8 eV, as often high as low. MgO's was about 3 eV too low, and that of an oxide of Al and Ti 1.5 eV too high. So a change in the barrier for electrons between insulators was no better than predicting none.", "caveats": ["By our own rule, a cell is partly crystallised if its cations' strongest Bragg peak is over half a perfect crystal's. Glassy ones have 0.15 to 0.4 of it, and some lie between.", "The hybrid's gaps of these glasses can miss those of real films by about 2 eV either way. Silica's is 9.9 eV against a measured 8.9 (Afanas'ev and Stesmans, 2000), and MgO's barriers on GaN are 2.3 eV for holes and 0.1 for electrons, against a measured 1.2 and 2.8 (Supardan and colleagues, 2019)."], "against_photoemission": "This very pair wasn't compared. In the check's TiO₂ on GaN, the insulator's conduction edge over the channel's valence edge is 0.53 eV above one group's measured value, and the barrier for holes is 0.34 eV above one group's measured value. Nitrogen moves the valence edge, and this design may miss by another amount.", "quench_ps": 13.8, "partly_crystallised": false, "strongest_bragg_peak_of_the_cations": 0.315, "barriers_ev": {"electrons": 0.768, "holes": 0.177}, "r2scan_gap_at_one_k_point_ev": 2.124, "largest_force_left_ev_angstrom": 0.136, "structure_from_learned_potential": {"lattice_angstrom": [[9.567, 5.524, 0.0], [-9.567, 5.524, 0.0], [0.0, 0.0, 47.259]], "sites_fractional": [["Ga", 0.9986, 0.504, 0.5943], ["Ga", 0.1694, 0.8407, 0.595], ["Ga", 0.0036, 0.0066, 0.5924], ["Ga", 0.1678, 0.339, 0.5966], ["Ga", 0.3342, 0.6759, 0.5958], ["Ga", 0.3323, 0.1706, 0.5929], ["Ga", 0.4973, 0.5045, 0.5861], ["Ga", 0.6654, 0.8376, 0.5939], ["Ga", 0.5025, 0.0058, 0.5949], ["Ga", 0.666, 0.3449, 0.5956], ["Ga", 0.8362, 0.6726, 0.5967], ["Ga", 0.8338, 0.1709, 0.5856], ["N", 0.1669, 0.6707, 0.5807], ["N", 0.3374, 0.007, 0.58], ["N", 0.168, 0.1746, 0.5795], ["N", 0.3302, 0.5053, 0.5802], ["N", 0.5011, 0.8381, 0.5796], ["N", 0.4985, 0.3372, 0.5795], ["N", 0.6676, 0.6713, 0.5806], ["N", 0.8327, 0.002, 0.5795], ["N", 0.6685, 0.177, 0.5804], ["N", 0.8324, 0.5067, 0.5804], ["N", 0.9996, 0.8378, 0.5805], ["N", 0.0034, 0.3373, 0.58], ["Ga", 0.167, 0.6677, 0.5395], ["Ga", 0.3333, 1.0, 0.539], ["Ga", 0.1672, 0.1682, 0.5388], ["Ga", 0.3307, 0.5008, 0.5384], ["Ga", 0.4995, 0.8335, 0.539], ["Ga", 0.4999, 0.332, 0.5379], ["Ga", 0.6694, 0.6689, 0.5384], ["Ga", 0.8333, 0.9984, 0.5377], ["Ga", 0.6643, 0.1676, 0.5383], ["Ga", 0.8333, 0.5011, 0.5395], ["Ga", 0.0003, 0.8331, 0.5393], ["Ga", 0.0029, 0.3362, 0.5382], ["N", 0.0, 0.5, 0.5252], ["N", 0.1667, 0.8333, 0.5252], ["N", 0.0, 0.0, 0.5252], ["N", 0.1667, 0.3333, 0.5252], ["N", 0.3333, 0.6667, 0.5252], ["N", 0.3333, 0.1667, 0.5252], ["N", 0.5, 0.5, 0.5252], ["N", 0.6667, 0.8333, 0.5252], ["N", 0.5, 0.0, 0.5252], ["N", 0.6667, 0.3333, 0.5252], ["N", 0.8333, 0.6667, 0.5252], ["N", 0.8333, 0.1667, 0.5252], ["Ga", 0.0, 0.5, 0.4838], ["Ga", 0.1667, 0.8333, 0.4838], ["Ga", 0.0, 0.0, 0.4838], ["Ga", 0.1667, 0.3333, 0.4838], ["Ga", 0.3333, 0.6667, 0.4838], ["Ga", 0.3333, 0.1667, 0.4838], ["Ga", 0.5, 0.5, 0.4838], ["Ga", 0.6667, 0.8333, 0.4838], ["Ga", 0.5, 0.0, 0.4838], ["Ga", 0.6667, 0.3333, 0.4838], ["Ga", 0.8333, 0.6667, 0.4838], ["Ga", 0.8333, 0.1667, 0.4838], ["N", 0.1667, 0.6667, 0.4702], ["N", 0.3333, 1.0, 0.4702], ["N", 0.1667, 0.1667, 0.4702], ["N", 0.3333, 0.5, 0.4702], ["N", 0.5, 0.8333, 0.4702], ["N", 0.5, 0.3333, 0.4702], ["N", 0.6667, 0.6667, 0.4702], ["N", 0.8333, 1.0, 0.4702], ["N", 0.6667, 0.1667, 0.4702], ["N", 0.8333, 0.5, 0.4702], ["N", 0.0, 0.8333, 0.4702], ["N", 1.0, 0.3333, 0.4702], ["Ga", 0.1667, 0.6667, 0.4288], ["Ga", 0.3333, 1.0, 0.4288], ["Ga", 0.1667, 0.1667, 0.4288], ["Ga", 0.3333, 0.5, 0.4288], ["Ga", 0.5, 0.8333, 0.4288], ["Ga", 0.5, 0.3333, 0.4288], ["Ga", 0.6667, 0.6667, 0.4288], ["Ga", 0.8333, 1.0, 0.4288], ["Ga", 0.6667, 0.1667, 0.4288], ["Ga", 0.8333, 0.5, 0.4288], ["Ga", 0.0, 0.8333, 0.4288], ["Ga", 1.0, 0.3333, 0.4288], ["N", 0.0, 0.5, 0.4153], ["N", 0.1667, 0.8333, 0.4153], ["N", 0.0, 0.0, 0.4153], ["N", 0.1667, 0.3333, 0.4153], ["N", 0.3333, 0.6667, 0.4153], ["N", 0.3333, 0.1667, 0.4153], ["N", 0.5, 0.5, 0.4153], ["N", 0.6667, 0.8333, 0.4153], ["N", 0.5, 0.0, 0.4153], ["N", 0.6667, 0.3333, 0.4153], ["N", 0.8333, 0.6667, 0.4153], ["N", 0.8333, 0.1667, 0.4153], ["Ga", 0.0, 0.5, 0.3739], ["Ga", 0.1667, 0.8333, 0.3739], ["Ga", 0.0, 0.0, 0.3739], ["Ga", 0.1667, 0.3333, 0.3739], ["Ga", 0.3333, 0.6667, 0.3739], ["Ga", 0.3333, 0.1667, 0.3739], ["Ga", 0.5, 0.5, 0.3739], ["Ga", 0.6667, 0.8333, 0.3739], ["Ga", 0.5, 0.0, 0.3739], ["Ga", 0.6667, 0.3333, 0.3739], ["Ga", 0.8333, 0.6667, 0.3739], ["Ga", 0.8333, 0.1667, 0.3739], ["N", 0.1667, 0.6667, 0.3603], ["N", 0.3333, 1.0, 0.3603], ["N", 0.1667, 0.1667, 0.3603], ["N", 0.3333, 0.5, 0.3603], ["N", 0.5, 0.8333, 0.3603], ["N", 0.5, 0.3333, 0.3603], ["N", 0.6667, 0.6667, 0.3603], ["N", 0.8333, 1.0, 0.3603], ["N", 0.6667, 0.1667, 0.3603], ["N", 0.8333, 0.5, 0.3603], ["N", 0.0, 0.8333, 0.3603], ["N", 1.0, 0.3333, 0.3603], ["H", 0.3333, 1.0, 0.3387], ["H", 0.1667, 0.1667, 0.3387], ["H", 0.3333, 0.5, 0.3387], ["H", 0.5, 0.8333, 0.3387], ["H", 0.6667, 0.6667, 0.3387], ["H", 0.6667, 0.1667, 0.3387], ["H", 0.8333, 0.5, 0.3387], ["H", 0.0, 0.8333, 0.3387], ["H", 1.0, 0.3333, 0.3387], ["Ga", 0.9992, 0.4977, 0.999], ["Ga", 0.1664, 0.8333, 0.0001], ["Ga", 0.9981, 0.0006, 0.9981], ["Ga", 0.1665, 0.3319, 0.0002], ["Ga", 0.3336, 0.6668, 0.0035], ["Ga", 0.3341, 0.1689, 0.9996], ["Ga", 0.5006, 0.5, 0.0001], ["Ga", 0.6647, 0.83, 0.0006], ["Ga", 0.499, 0.0025, 0.0006], ["Ga", 0.6679, 0.3359, 0.0012], ["Ga", 0.8388, 0.6686, 0.0001], ["Ga", 0.8322, 0.1689, 1.0], ["N", 0.1644, 0.6651, 0.0138], ["N", 0.3316, 0.0007, 0.0137], ["N", 0.1655, 0.1657, 0.0133], ["N", 0.3341, 0.4997, 0.0143], ["N", 0.5005, 0.8357, 0.0139], ["N", 0.5006, 0.3354, 0.0141], ["N", 0.6693, 0.6655, 0.0132], ["N", 0.8303, 1.0, 0.0126], ["N", 0.6657, 0.1662, 0.0141], ["N", 0.8361, 0.501, 0.0139], ["N", 0.002, 0.8371, 0.0136], ["N", 0.0005, 0.333, 0.0134], ["Ga", 0.1654, 0.6663, 0.0551], ["Ga", 0.3329, 0.0002, 0.0549], ["Ga", 0.1664, 0.1661, 0.0545], ["Ga", 0.3334, 0.4991, 0.0554], ["Ga", 0.5007, 0.8345, 0.0553], ["Ga", 0.4999, 0.3335, 0.055], ["Ga", 0.6673, 0.6661, 0.0548], ["Ga", 0.8337, 0.0004, 0.0544], ["Ga", 0.6668, 0.1665, 0.0551], ["Ga", 0.8341, 0.5003, 0.055], ["Ga", 0.0005, 0.8344, 0.0547], ["Ga", 0.0002, 0.3335, 0.0548], ["N", 0.0, 0.5, 0.0685], ["N", 0.1667, 0.8333, 0.0685], ["N", 0.0, 0.0, 0.0685], ["N", 0.1667, 0.3333, 0.0685], ["N", 0.3333, 0.6667, 0.0685], ["N", 0.3333, 0.1667, 0.0685], ["N", 0.5, 0.5, 0.0685], ["N", 0.6667, 0.8333, 0.0685], ["N", 0.5, 0.0, 0.0685], ["N", 0.6667, 0.3333, 0.0685], ["N", 0.8333, 0.6667, 0.0685], ["N", 0.8333, 0.1667, 0.0685], ["Ga", 0.0, 0.5, 0.1099], ["Ga", 0.1667, 0.8333, 0.1099], ["Ga", 0.0, 0.0, 0.1099], ["Ga", 0.1667, 0.3333, 0.1099], ["Ga", 0.3333, 0.6667, 0.1099], ["Ga", 0.3333, 0.1667, 0.1099], ["Ga", 0.5, 0.5, 0.1099], ["Ga", 0.6667, 0.8333, 0.1099], ["Ga", 0.5, 0.0, 0.1099], ["Ga", 0.6667, 0.3333, 0.1099], ["Ga", 0.8333, 0.6667, 0.1099], ["Ga", 0.8333, 0.1667, 0.1099], ["N", 0.1667, 0.6667, 0.1235], ["N", 0.3333, 1.0, 0.1235], ["N", 0.1667, 0.1667, 0.1235], ["N", 0.3333, 0.5, 0.1235], ["N", 0.5, 0.8333, 0.1235], ["N", 0.5, 0.3333, 0.1235], ["N", 0.6667, 0.6667, 0.1235], ["N", 0.8333, 1.0, 0.1235], ["N", 0.6667, 0.1667, 0.1235], ["N", 0.8333, 0.5, 0.1235], ["N", 0.0, 0.8333, 0.1235], ["N", 1.0, 0.3333, 0.1235], ["Ga", 0.1667, 0.6667, 0.1649], ["Ga", 0.3333, 1.0, 0.1649], ["Ga", 0.1667, 0.1667, 0.1649], ["Ga", 0.3333, 0.5, 0.1649], ["Ga", 0.5, 0.8333, 0.1649], ["Ga", 0.5, 0.3333, 0.1649], ["Ga", 0.6667, 0.6667, 0.1649], ["Ga", 0.8333, 1.0, 0.1649], ["Ga", 0.6667, 0.1667, 0.1649], ["Ga", 0.8333, 0.5, 0.1649], ["Ga", 0.0, 0.8333, 0.1649], ["Ga", 1.0, 0.3333, 0.1649], ["N", 0.0, 0.5, 0.1784], ["N", 0.1667, 0.8333, 0.1784], ["N", 0.0, 0.0, 0.1784], ["N", 0.1667, 0.3333, 0.1784], ["N", 0.3333, 0.6667, 0.1784], ["N", 0.3333, 0.1667, 0.1784], ["N", 0.5, 0.5, 0.1784], ["N", 0.6667, 0.8333, 0.1784], ["N", 0.5, 0.0, 0.1784], ["N", 0.6667, 0.3333, 0.1784], ["N", 0.8333, 0.6667, 0.1784], ["N", 0.8333, 0.1667, 0.1784], ["Ga", 0.0, 0.5, 0.2198], ["Ga", 0.1667, 0.8333, 0.2198], ["Ga", 0.0, 0.0, 0.2198], ["Ga", 0.1667, 0.3333, 0.2198], ["Ga", 0.3333, 0.6667, 0.2198], ["Ga", 0.3333, 0.1667, 0.2198], ["Ga", 0.5, 0.5, 0.2198], ["Ga", 0.6667, 0.8333, 0.2198], ["Ga", 0.5, 0.0, 0.2198], ["Ga", 0.6667, 0.3333, 0.2198], ["Ga", 0.8333, 0.6667, 0.2198], ["Ga", 0.8333, 0.1667, 0.2198], ["N", 0.1667, 0.6667, 0.2334], ["N", 0.3333, 1.0, 0.2334], ["N", 0.1667, 0.1667, 0.2334], ["N", 0.3333, 0.5, 0.2334], ["N", 0.5, 0.8333, 0.2334], ["N", 0.5, 0.3333, 0.2334], ["N", 0.6667, 0.6667, 0.2334], ["N", 0.8333, 1.0, 0.2334], ["N", 0.6667, 0.1667, 0.2334], ["N", 0.8333, 0.5, 0.2334], ["N", 0.0, 0.8333, 0.2334], ["N", 1.0, 0.3333, 0.2334], ["H", 0.3333, 1.0, 0.255], ["H", 0.1667, 0.1667, 0.255], ["H", 0.3333, 0.5, 0.255], ["H", 0.5, 0.8333, 0.255], ["H", 0.6667, 0.6667, 0.255], ["H", 0.6667, 0.1667, 0.255], ["H", 0.8333, 0.5, 0.255], ["H", 0.0, 0.8333, 0.255], ["H", 1.0, 0.3333, 0.255], ["O", 0.5084, 0.0016, 0.8087], ["O", 0.9791, 0.4786, 0.6317], ["Ti", 0.1028, 0.913, 0.7094], ["O", 0.2218, 0.9647, 0.8662], ["N", 0.4309, 0.5267, 0.6787], ["Ti", 0.9203, 0.3134, 0.8182], ["Ca", 0.5459, 0.513, 0.8379], ["O", 0.3351, 0.9587, 0.9133], ["O", 0.0116, 0.0436, 0.6308], ["O", 0.8528, 0.5055, 0.6868], ["Ti", 0.3257, 0.3278, 0.9398], ["N", 0.1532, 0.1022, 0.6866], ["O", 0.6292, 0.6547, 0.91], ["O", 0.4859, 0.8041, 0.9183], ["Ti", 0.5235, 0.8562, 0.6487], ["Ti", 0.6705, 0.5045, 0.9076], ["Ca", 0.6577, 0.4345, 0.7612], ["Ca", 0.3293, 0.7423, 0.7112], ["O", 0.8328, 0.1865, 0.9603], ["O", 0.317, 0.1756, 0.632], ["O", 0.0572, 0.2575, 0.7319], ["O", 0.6438, 0.8026, 0.9614], ["O", 0.2394, 0.2521, 0.8499], ["O", 0.5555, 0.0797, 0.8627], ["O", 0.5342, 0.9055, 0.688], ["O", 0.2352, 0.8812, 0.6971], ["Ca", 0.3456, 0.0183, 0.6576], ["N", 0.4309, 0.6128, 0.744], ["Ti", 0.1947, 0.5339, 0.9414], ["O", 0.1709, 0.5547, 0.6842], ["Ti", 0.9805, 0.6141, 0.7756], ["N", 0.7973, 0.2792, 0.8493], ["Ti", 0.7065, 0.035, 0.7058], ["O", 0.1313, 0.045, 0.7407], ["Ca", 0.9975, 0.4167, 0.7159], ["N", 0.3608, 0.686, 0.6355], ["Ti", 0.4707, 0.5126, 0.716], ["O", 0.5055, 0.3384, 0.9151], ["O", 0.7508, 0.2001, 0.7962], ["Ti", 0.2847, 0.7098, 0.7726], ["O", 0.0842, 0.4321, 0.8478], ["Ca", 0.2914, 0.9134, 0.8263], ["O", 0.3203, 0.4998, 0.9192], ["Ti", 0.0044, 0.6583, 0.9398], ["Ca", 0.6534, 0.5202, 0.6605], ["Ca", 0.378, 0.1846, 0.8756], ["N", 0.5056, 0.1909, 0.7674], ["Ti", 0.366, 0.4874, 0.7763], ["N", 0.8724, 0.6723, 0.7941], ["O", 0.8274, 0.6843, 0.6349], ["Ti", 0.5155, 0.6644, 0.938], ["O", 0.1885, 0.3523, 0.961], ["O", 0.6871, 0.7448, 0.8361], ["Ti", 0.1419, 0.1562, 0.8196], ["Ti", 0.7354, 0.1619, 0.8839], ["O", 0.9727, 0.4732, 0.7984], ["O", 0.1596, 0.6084, 0.747], ["O", 0.1768, 0.8553, 0.6328], ["O", 0.8839, 0.6757, 0.9621], ["Ca", 0.7996, 0.318, 0.6546], ["O", 0.3641, 0.336, 0.7317], ["N", 0.1843, 0.3478, 0.637], ["O", 0.9946, 0.9609, 0.8228], ["O", 0.3828, 0.5777, 0.8584], ["Ca", 0.6806, 0.7891, 0.7428], ["Ti", 0.3576, 0.8384, 0.9374], ["Ca", 0.5891, 0.7964, 0.8744], ["Ti", 0.8302, 0.8101, 0.8111], ["O", 0.4793, 0.0048, 0.9609], ["N", 0.316, 0.5965, 0.8002], ["N", 0.6711, 0.3199, 0.9616], ["O", 0.6432, 0.3541, 0.6334], ["O", 0.8127, 0.2065, 0.6924], ["N", 0.3516, 0.1913, 0.9597], ["Ti", 0.52, 0.1925, 0.943], ["Ti", 0.251, 0.5854, 0.8387], ["O", 0.9849, 0.0001, 0.9598], ["O", 0.1673, 0.7633, 0.7904], ["O", 0.9502, 0.7824, 0.6891], ["O", 0.3406, 0.6728, 0.9632], ["O", 0.6898, 0.4948, 0.8716], ["Ti", 0.6202, 0.1769, 0.8292], ["Ti", 0.5544, 0.0572, 0.7712], ["O", 0.2239, 0.2116, 0.9109], ["N", 0.6733, 0.5816, 0.72], ["O", 0.8176, 0.8952, 0.7787], ["O", 0.4136, 0.8778, 0.7563], ["Ca", 0.8097, 0.996, 0.9371], ["N", 0.0057, 0.4897, 0.9577], ["Ti", 0.197, 0.8237, 0.888], ["O", 0.2139, 0.7198, 0.8562], ["Ca", 0.8611, 0.881, 0.6605], ["O", 0.0336, 0.7792, 0.9061], ["O", 0.8682, 0.4985, 0.7445], ["O", 0.5207, 0.274, 0.8277], ["Ca", 0.1515, 0.9995, 0.9354], ["O", 0.759, 0.0161, 0.8892], ["O", 0.9155, 0.3119, 0.9037], ["Ca", 0.1644, 0.3444, 0.8837], ["Ti", 0.8576, 0.6202, 0.7152], ["Ti", 0.4027, 0.2372, 0.7933], ["O", 0.0001, 0.2073, 0.8098], ["O", 0.4875, 0.5082, 0.9603], ["Ca", 0.9271, 0.4952, 0.873], ["O", 0.6527, 0.1939, 0.9152], ["N", 0.2549, 0.0804, 0.8057], ["O", 0.6761, 0.8499, 0.6332], ["O", 0.8394, 0.5068, 0.9171], ["Ca", 0.0459, 0.6681, 0.6581], ["Ti", 0.8315, 0.3275, 0.9392], ["Ca", 0.081, 0.9129, 0.7778], ["O", 0.0124, 0.7674, 0.7392], ["Ca", 0.8976, 0.1228, 0.7669], ["O", 0.5143, 0.4729, 0.7901], ["Ti", 0.1796, 0.2036, 0.7215], ["Ti", 0.1691, 0.1775, 0.6491], ["N", 0.5256, 0.0068, 0.6338], ["Ti", 0.2789, 0.5221, 0.6585], ["O", 0.2536, 0.2946, 0.7878], ["O", 0.6865, 0.0474, 0.7447], ["O", 0.7918, 0.9356, 0.7048], ["O", 0.1722, 0.8185, 0.9605], ["N", 0.1918, 0.6706, 0.9185]]}, "structure_after_r2scan": {"lattice_angstrom": [[9.567, 5.524, 0.0], [-9.567, 5.524, 0.0], [0.0, 0.0, 47.259]], "sites_fractional": [["Ga", 0.9983, 0.5004, 0.5946], ["Ga", 0.169, 0.8373, 0.5953], ["Ga", 0.0041, 0.0052, 0.5924], ["Ga", 0.1697, 0.3374, 0.5966], ["Ga", 0.3351, 0.6731, 0.5963], ["Ga", 0.333, 0.1679, 0.5931], ["Ga", 0.4984, 0.5028, 0.5867], ["Ga", 0.6673, 0.8361, 0.594], ["Ga", 0.5036, 0.0038, 0.5951], ["Ga", 0.6668, 0.3424, 0.5957], ["Ga", 0.8367, 0.6698, 0.5967], ["Ga", 0.835, 0.1695, 0.5859], ["N", 0.1675, 0.668, 0.581], ["N", 0.3374, 0.004, 0.5802], ["N", 0.1692, 0.173, 0.5796], ["N", 0.3316, 0.5041, 0.5803], ["N", 0.5021, 0.8359, 0.5799], ["N", 0.4988, 0.3353, 0.5797], ["N", 0.6686, 0.6698, 0.5807], ["N", 0.8337, 0.0008, 0.5794], ["N", 0.6691, 0.1748, 0.5804], ["N", 0.8329, 0.5044, 0.5803], ["N", 0.0003, 0.8364, 0.5806], ["N", 0.0048, 0.3353, 0.58], ["Ga", 0.1672, 0.6674, 0.5398], ["Ga", 0.3333, 0.9996, 0.5393], ["Ga", 0.1673, 0.1682, 0.5389], ["Ga", 0.3309, 0.5008, 0.5387], ["Ga", 0.4994, 0.8332, 0.5393], ["Ga", 0.4998, 0.3318, 0.5382], ["Ga", 0.6694, 0.6687, 0.5386], ["Ga", 0.8334, 0.9984, 0.5379], ["Ga", 0.6645, 0.1675, 0.5386], ["Ga", 0.8334, 0.501, 0.5396], ["Ga", 0.0003, 0.8329, 0.5395], ["Ga", 0.0031, 0.336, 0.5384], ["N", 0.0, 0.5, 0.5252], ["N", 0.1667, 0.8333, 0.5252], ["N", 0.0, 0.0, 0.5252], ["N", 0.1667, 0.3333, 0.5252], ["N", 0.3333, 0.6667, 0.5252], ["N", 0.3333, 0.1667, 0.5252], ["N", 0.5, 0.5, 0.5252], ["N", 0.6667, 0.8333, 0.5252], ["N", 0.5, 0.0, 0.5252], ["N", 0.6667, 0.3333, 0.5252], ["N", 0.8333, 0.6667, 0.5252], ["N", 0.8333, 0.1667, 0.5252], ["Ga", 0.0, 0.5, 0.4838], ["Ga", 0.1667, 0.8333, 0.4838], ["Ga", 0.0, 0.0, 0.4838], ["Ga", 0.1667, 0.3333, 0.4838], ["Ga", 0.3333, 0.6667, 0.4838], ["Ga", 0.3333, 0.1667, 0.4838], ["Ga", 0.5, 0.5, 0.4838], ["Ga", 0.6667, 0.8333, 0.4838], ["Ga", 0.5, 0.0, 0.4838], ["Ga", 0.6667, 0.3333, 0.4838], ["Ga", 0.8333, 0.6667, 0.4838], ["Ga", 0.8333, 0.1667, 0.4838], ["N", 0.1667, 0.6667, 0.4702], ["N", 0.3333, 1.0, 0.4702], ["N", 0.1667, 0.1667, 0.4702], ["N", 0.3333, 0.5, 0.4702], ["N", 0.5, 0.8333, 0.4702], ["N", 0.5, 0.3333, 0.4702], ["N", 0.6667, 0.6667, 0.4702], ["N", 0.8333, 1.0, 0.4702], ["N", 0.6667, 0.1667, 0.4702], ["N", 0.8333, 0.5, 0.4702], ["N", 0.0, 0.8333, 0.4702], ["N", 1.0, 0.3333, 0.4702], ["Ga", 0.1667, 0.6667, 0.4288], ["Ga", 0.3333, 1.0, 0.4288], ["Ga", 0.1667, 0.1667, 0.4288], ["Ga", 0.3333, 0.5, 0.4288], ["Ga", 0.5, 0.8333, 0.4288], ["Ga", 0.5, 0.3333, 0.4288], ["Ga", 0.6667, 0.6667, 0.4288], ["Ga", 0.8333, 1.0, 0.4288], ["Ga", 0.6667, 0.1667, 0.4288], ["Ga", 0.8333, 0.5, 0.4288], ["Ga", 0.0, 0.8333, 0.4288], ["Ga", 1.0, 0.3333, 0.4288], ["N", 0.0, 0.5, 0.4153], ["N", 0.1667, 0.8333, 0.4153], ["N", 0.0, 0.0, 0.4153], ["N", 0.1667, 0.3333, 0.4153], ["N", 0.3333, 0.6667, 0.4153], ["N", 0.3333, 0.1667, 0.4153], ["N", 0.5, 0.5, 0.4153], ["N", 0.6667, 0.8333, 0.4153], ["N", 0.5, 0.0, 0.4153], ["N", 0.6667, 0.3333, 0.4153], ["N", 0.8333, 0.6667, 0.4153], ["N", 0.8333, 0.1667, 0.4153], ["Ga", 0.0, 0.5, 0.3739], ["Ga", 0.1667, 0.8333, 0.3739], ["Ga", 0.0, 0.0, 0.3739], ["Ga", 0.1667, 0.3333, 0.3739], ["Ga", 0.3333, 0.6667, 0.3739], ["Ga", 0.3333, 0.1667, 0.3739], ["Ga", 0.5, 0.5, 0.3739], ["Ga", 0.6667, 0.8333, 0.3739], ["Ga", 0.5, 0.0, 0.3739], ["Ga", 0.6667, 0.3333, 0.3739], ["Ga", 0.8333, 0.6667, 0.3739], ["Ga", 0.8333, 0.1667, 0.3739], ["N", 0.1667, 0.6667, 0.3603], ["N", 0.3333, 1.0, 0.3603], ["N", 0.1667, 0.1667, 0.3603], ["N", 0.3333, 0.5, 0.3603], ["N", 0.5, 0.8333, 0.3603], ["N", 0.5, 0.3333, 0.3603], ["N", 0.6667, 0.6667, 0.3603], ["N", 0.8333, 1.0, 0.3603], ["N", 0.6667, 0.1667, 0.3603], ["N", 0.8333, 0.5, 0.3603], ["N", 0.0, 0.8333, 0.3603], ["N", 1.0, 0.3333, 0.3603], ["H", 0.3333, 1.0, 0.3387], ["H", 0.1667, 0.1667, 0.3387], ["H", 0.3333, 0.5, 0.3387], ["H", 0.5, 0.8333, 0.3387], ["H", 0.6667, 0.6667, 0.3387], ["H", 0.6667, 0.1667, 0.3387], ["H", 0.8333, 0.5, 0.3387], ["H", 0.0, 0.8333, 0.3387], ["H", 1.0, 0.3333, 0.3387], ["Ga", 0.9978, 0.4938, 0.9986], ["Ga", 0.1654, 0.8293, 0.9994], ["Ga", 0.9965, 0.9975, 0.9978], ["Ga", 0.1658, 0.3292, 0.0004], ["Ga", 0.3321, 0.6634, 0.0032], ["Ga", 0.3323, 0.1645, 0.0], ["Ga", 0.4998, 0.497, 0.0007], ["Ga", 0.664, 0.8264, 0.0003], ["Ga", 0.4977, 0.9978, 0.0003], ["Ga", 0.6662, 0.3318, 0.0009], ["Ga", 0.8384, 0.6655, 0.9995], ["Ga", 0.8306, 0.1654, 0.0001], ["N", 0.1633, 0.6617, 0.0136], ["N", 0.3308, 0.9961, 0.0136], ["N", 0.164, 0.1626, 0.0134], ["N", 0.3332, 0.4972, 0.0145], ["N", 0.4997, 0.8318, 0.0137], ["N", 0.4997, 0.332, 0.0142], ["N", 0.6695, 0.6629, 0.0132], ["N", 0.8291, 0.9967, 0.0126], ["N", 0.664, 0.1625, 0.0141], ["N", 0.8348, 0.4975, 0.0136], ["N", 0.0016, 0.8341, 0.0132], ["N", 0.9993, 0.3297, 0.0135], ["Ga", 0.1652, 0.666, 0.0549], ["Ga", 0.3327, 0.9994, 0.0547], ["Ga", 0.166, 0.1657, 0.0545], ["Ga", 0.3332, 0.499, 0.0554], ["Ga", 0.5007, 0.8341, 0.0551], ["Ga", 0.4999, 0.3331, 0.0551], ["Ga", 0.6676, 0.666, 0.0547], ["Ga", 0.8334, 0.9999, 0.0543], ["Ga", 0.6664, 0.166, 0.0551], ["Ga", 0.8339, 0.4999, 0.0547], ["Ga", 0.0005, 0.8341, 0.0544], ["Ga", 0.0, 0.3333, 0.0547], ["N", 0.0, 0.5, 0.0685], ["N", 0.1667, 0.8333, 0.0685], ["N", 0.0, 0.0, 0.0685], ["N", 0.1667, 0.3333, 0.0685], ["N", 0.3333, 0.6667, 0.0685], ["N", 0.3333, 0.1667, 0.0685], ["N", 0.5, 0.5, 0.0685], ["N", 0.6667, 0.8333, 0.0685], ["N", 0.5, 0.0, 0.0685], ["N", 0.6667, 0.3333, 0.0685], ["N", 0.8333, 0.6667, 0.0685], ["N", 0.8333, 0.1667, 0.0685], ["Ga", 0.0, 0.5, 0.1099], ["Ga", 0.1667, 0.8333, 0.1099], ["Ga", 0.0, 0.0, 0.1099], ["Ga", 0.1667, 0.3333, 0.1099], ["Ga", 0.3333, 0.6667, 0.1099], ["Ga", 0.3333, 0.1667, 0.1099], ["Ga", 0.5, 0.5, 0.1099], ["Ga", 0.6667, 0.8333, 0.1099], ["Ga", 0.5, 0.0, 0.1099], ["Ga", 0.6667, 0.3333, 0.1099], ["Ga", 0.8333, 0.6667, 0.1099], ["Ga", 0.8333, 0.1667, 0.1099], ["N", 0.1667, 0.6667, 0.1235], ["N", 0.3333, 1.0, 0.1235], ["N", 0.1667, 0.1667, 0.1235], ["N", 0.3333, 0.5, 0.1235], ["N", 0.5, 0.8333, 0.1235], ["N", 0.5, 0.3333, 0.1235], ["N", 0.6667, 0.6667, 0.1235], ["N", 0.8333, 1.0, 0.1235], ["N", 0.6667, 0.1667, 0.1235], ["N", 0.8333, 0.5, 0.1235], ["N", 0.0, 0.8333, 0.1235], ["N", 1.0, 0.3333, 0.1235], ["Ga", 0.1667, 0.6667, 0.1649], ["Ga", 0.3333, 1.0, 0.1649], ["Ga", 0.1667, 0.1667, 0.1649], ["Ga", 0.3333, 0.5, 0.1649], ["Ga", 0.5, 0.8333, 0.1649], ["Ga", 0.5, 0.3333, 0.1649], ["Ga", 0.6667, 0.6667, 0.1649], ["Ga", 0.8333, 1.0, 0.1649], ["Ga", 0.6667, 0.1667, 0.1649], ["Ga", 0.8333, 0.5, 0.1649], ["Ga", 0.0, 0.8333, 0.1649], ["Ga", 1.0, 0.3333, 0.1649], ["N", 0.0, 0.5, 0.1784], ["N", 0.1667, 0.8333, 0.1784], ["N", 0.0, 0.0, 0.1784], ["N", 0.1667, 0.3333, 0.1784], ["N", 0.3333, 0.6667, 0.1784], ["N", 0.3333, 0.1667, 0.1784], ["N", 0.5, 0.5, 0.1784], ["N", 0.6667, 0.8333, 0.1784], ["N", 0.5, 0.0, 0.1784], ["N", 0.6667, 0.3333, 0.1784], ["N", 0.8333, 0.6667, 0.1784], ["N", 0.8333, 0.1667, 0.1784], ["Ga", 0.0, 0.5, 0.2198], ["Ga", 0.1667, 0.8333, 0.2198], ["Ga", 0.0, 0.0, 0.2198], ["Ga", 0.1667, 0.3333, 0.2198], ["Ga", 0.3333, 0.6667, 0.2198], ["Ga", 0.3333, 0.1667, 0.2198], ["Ga", 0.5, 0.5, 0.2198], ["Ga", 0.6667, 0.8333, 0.2198], ["Ga", 0.5, 0.0, 0.2198], ["Ga", 0.6667, 0.3333, 0.2198], ["Ga", 0.8333, 0.6667, 0.2198], ["Ga", 0.8333, 0.1667, 0.2198], ["N", 0.1667, 0.6667, 0.2334], ["N", 0.3333, 1.0, 0.2334], ["N", 0.1667, 0.1667, 0.2334], ["N", 0.3333, 0.5, 0.2334], ["N", 0.5, 0.8333, 0.2334], ["N", 0.5, 0.3333, 0.2334], ["N", 0.6667, 0.6667, 0.2334], ["N", 0.8333, 1.0, 0.2334], ["N", 0.6667, 0.1667, 0.2334], ["N", 0.8333, 0.5, 0.2334], ["N", 0.0, 0.8333, 0.2334], ["N", 1.0, 0.3333, 0.2334], ["H", 0.3333, 1.0, 0.255], ["H", 0.1667, 0.1667, 0.255], ["H", 0.3333, 0.5, 0.255], ["H", 0.5, 0.8333, 0.255], ["H", 0.6667, 0.6667, 0.255], ["H", 0.6667, 0.1667, 0.255], ["H", 0.8333, 0.5, 0.255], ["H", 0.0, 0.8333, 0.255], ["H", 1.0, 0.3333, 0.255], ["O", 0.5366, 0.0001, 0.8042], ["O", 0.9742, 0.4681, 0.6317], ["Ti", 0.0995, 0.894, 0.7101], ["O", 0.229, 0.9569, 0.8646], ["N", 0.4383, 0.5209, 0.6792], ["Ti", 0.9451, 0.309, 0.8195], ["Ca", 0.5387, 0.4903, 0.835], ["O", 0.3326, 0.9487, 0.9126], ["O", 0.0101, 0.0398, 0.6308], ["O", 0.8496, 0.4897, 0.6874], ["Ti", 0.3199, 0.314, 0.9404], ["N", 0.1491, 0.094, 0.6865], ["O", 0.6285, 0.6387, 0.9107], ["O", 0.4839, 0.7916, 0.918], ["Ti", 0.5282, 0.8535, 0.6486], ["Ti", 0.6609, 0.4836, 0.9078], ["Ca", 0.692, 0.4301, 0.7704], ["Ca", 0.3287, 0.7329, 0.7095], ["O", 0.8268, 0.1788, 0.9607], ["O", 0.3138, 0.1631, 0.6321], ["O", 0.0458, 0.2344, 0.7333], ["O", 0.6419, 0.7965, 0.9612], ["O", 0.2855, 0.254, 0.8479], ["O", 0.5505, 0.0845, 0.8581], ["O", 0.5367, 0.8985, 0.6879], ["O", 0.2321, 0.8667, 0.6959], ["Ca", 0.3432, 0.0086, 0.6579], ["N", 0.431, 0.6058, 0.7438], ["Ti", 0.1921, 0.524, 0.9409], ["O", 0.1725, 0.5411, 0.6842], ["Ti", 0.0043, 0.6045, 0.7757], ["N", 0.809, 0.2663, 0.849], ["Ti", 0.7124, 0.0219, 0.7052], ["O", 0.1296, 0.0279, 0.7409], ["Ca", 0.9969, 0.3987, 0.7159], ["N", 0.3663, 0.6811, 0.6359], ["Ti", 0.4743, 0.5024, 0.7166], ["O", 0.4924, 0.3262, 0.9177], ["O", 0.786, 0.2111, 0.7951], ["Ti", 0.299, 0.6906, 0.7708], ["O", 0.0994, 0.424, 0.8502], ["Ca", 0.3288, 0.9126, 0.8274], ["O", 0.3245, 0.4931, 0.9196], ["Ti", 0.0015, 0.6511, 0.9391], ["Ca", 0.6602, 0.5124, 0.6617], ["Ca", 0.404, 0.1695, 0.8774], ["N", 0.5128, 0.1781, 0.7605], ["Ti", 0.363, 0.4643, 0.7733], ["N", 0.8925, 0.6642, 0.7932], ["O", 0.8283, 0.6764, 0.6349], ["Ti", 0.5141, 0.6525, 0.9383], ["O", 0.1865, 0.3468, 0.9614], ["O", 0.7046, 0.7215, 0.8369], ["Ti", 0.1715, 0.148, 0.8191], ["Ti", 0.7193, 0.1472, 0.8825], ["O", 0.0013, 0.4745, 0.8008], ["O", 0.1617, 0.5902, 0.7472], ["O", 0.1732, 0.844, 0.6331], ["O", 0.8798, 0.6659, 0.9616], ["Ca", 0.795, 0.305, 0.6547], ["O", 0.3501, 0.3314, 0.7331], ["N", 0.192, 0.3451, 0.6368], ["O", 0.0162, 0.9533, 0.8187], ["O", 0.3909, 0.5691, 0.8571], ["Ca", 0.6838, 0.7779, 0.7427], ["Ti", 0.3585, 0.8278, 0.9363], ["Ca", 0.5995, 0.7716, 0.874], ["Ti", 0.8445, 0.7955, 0.8106], ["O", 0.4768, 0.9937, 0.9606], ["N", 0.32, 0.573, 0.7991], ["N", 0.666, 0.3107, 0.9613], ["O", 0.6426, 0.3476, 0.6334], ["O", 0.8161, 0.1921, 0.6913], ["N", 0.3429, 0.1757, 0.9602], ["Ti", 0.5138, 0.1811, 0.9432], ["Ti", 0.2582, 0.5783, 0.8374], ["O", 0.9792, 0.9929, 0.9596], ["O", 0.1941, 0.7533, 0.7909], ["O", 0.945, 0.7662, 0.6902], ["O", 0.3357, 0.6643, 0.9629], ["O", 0.6492, 0.4485, 0.8722], ["Ti", 0.6457, 0.1788, 0.8241], ["Ti", 0.5497, 0.0354, 0.7658], ["O", 0.2166, 0.2004, 0.9117], ["N", 0.6761, 0.5669, 0.722], ["O", 0.8049, 0.8717, 0.7806], ["O", 0.4129, 0.8627, 0.7522], ["Ca", 0.8054, 0.9933, 0.9363], ["N", 0.0013, 0.4809, 0.9573], ["Ti", 0.1974, 0.8157, 0.8868], ["O", 0.2302, 0.7155, 0.8556], ["Ca", 0.8665, 0.8721, 0.6603], ["O", 0.0347, 0.7725, 0.9055], ["O", 0.8806, 0.4856, 0.7456], ["O", 0.5742, 0.2944, 0.8158], ["Ca", 0.1424, 0.987, 0.9346], ["O", 0.7375, 0.9988, 0.8884], ["O", 0.8932, 0.2876, 0.9048], ["Ca", 0.2143, 0.3536, 0.8805], ["Ti", 0.858, 0.6017, 0.7168], ["Ti", 0.4178, 0.2258, 0.7873], ["O", 0.0212, 0.1991, 0.8128], ["O", 0.4847, 0.5, 0.9614], ["Ca", 0.9434, 0.4743, 0.8754], ["O", 0.6299, 0.1834, 0.9128], ["N", 0.287, 0.0733, 0.8054], ["O", 0.6818, 0.8499, 0.6331], ["O", 0.8376, 0.4972, 0.916], ["Ca", 0.0433, 0.6564, 0.6587], ["Ti", 0.8277, 0.3211, 0.9393], ["Ca", 0.1075, 0.9005, 0.7783], ["O", 0.0255, 0.7534, 0.7392], ["Ca", 0.9014, 0.1036, 0.7708], ["O", 0.5144, 0.4585, 0.7864], ["Ti", 0.171, 0.1866, 0.7222], ["Ti", 0.1687, 0.1708, 0.6492], ["N", 0.5272, 0.0033, 0.6339], ["Ti", 0.2858, 0.5156, 0.6589], ["O", 0.2555, 0.2679, 0.7865], ["O", 0.6958, 0.0303, 0.7444], ["O", 0.7919, 0.918, 0.7034], ["O", 0.1673, 0.8085, 0.96], ["N", 0.1888, 0.6577, 0.9174]]}, "definitions": "The barrier for holes is the channel's valence edge less the insulator's, and that for electrons is the insulator's conduction edge less the channel's. By our own rule, the glass's valence edge passes over one filled level for every 20 anions, which in oxides usually puts it 0.2 to 0.7 eV under the highest, and with nitrogen can put it further. Its conduction edge passes over up to as many empty levels that are spread over fewer than ten atoms.", "run_times": ["r²SCAN and HSE06 on the channel's crystal (4 atoms): 11 s on 16 vCPUs (Intel Xeon).", "melt, quench and vibrations of the glass with PET-MAD, 6 runs (110 atoms): 2,108 to 2,234 s each on 4 vCPUs (AMD EPYC).", "r²SCAN relaxation of the glass in the DFT code, 6 runs (110 atoms): 172 to 1,082 s each on 16 vCPUs (AMD EPYC, Intel Xeon).", "levels of the glass in the DFT code, once with HSE06 and twice with dielectric-dependent PBE0, 6 runs (110 atoms): 370 to 773 s each on 16 vCPUs (AMD EPYC, Intel Xeon).", "melt and quench of the insulator on the channel with PET-MAD, 10 runs (291 atoms): 683 to 1,849 s each on 16 vCPUs (AMD EPYC, Intel Xeon).", "r²SCAN relaxation of the stack in the DFT code, 10 runs (381 atoms): 472 to 1,217 s each on 16 vCPUs (AMD EPYC, Intel Xeon)."]}